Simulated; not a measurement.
{"subject": "a clean grain boundary", "material": "Ru (hcp)", "boundary": "(10-13)[1-210] symmetric tilt boundary", "method": "Plane-wave PAW DFT in our DFT code, at 0 K, without vibrations or spin–orbit coupling. The cell is a periodic bicrystal of 44 atoms, with two equivalent boundaries about 13 Å apart. r²SCAN relaxed its atoms (to 0.01 eV/Å, from a shaken start in place of the program's test for saddles) and its third vector, with the other two held at r²SCAN's bulk lattice. The boundary's energy is the bicrystal's excess over the perfect crystal, on the same k-points in the plane. The work of separation is the energy to part one boundary into two faces in the same repeat, so it has no plastic work and no larger reconstruction. The faces are as the cut leaves them, and may keep part of the boundary. r²SCAN relaxed the faces on a coarser mesh, and their energy is on the bicrystal's. The values in PBEsol and RPBE are single points on r²SCAN's structures, scaled evenly to each method's own bulk volume. The bicrystal's mesh has 160 k-points, a Gaussian smearing of 0.15 eV is extrapolated to none, and the smooth cutoff's middle is 450 eV in r²SCAN, 450 eV in PBEsol and 450 eV in RPBE. The search for lower electronic states was on for these energies.", "search": "Potentials only proposed the structures. 1,768 trials, many with annealing, varied the grains' slide and the boundary's number of atoms, in repeats of up to 4 coincidence cells. Most ran on the learned potential NEP89, and the learned potential PET-MAD ranked the best. The first two searches, which were independent, ended on the same energy. No other form came close on the potential, and r²SCAN relaxed this one. The cut is the weakest that the potential found among 29 flat and wavy ones, with the two weakest compared in r²SCAN.", "lab_check": "This sort missed its lab check, of clean boundaries in metals. The median of three of our higher-energy boundaries stood for a polycrystal. The energies were measured hot, and ours are at 0 K. Works of separation are unchecked.", "our_tests": "These are of samples from all our crystals. Of 62 boundaries searched again, about three times as long and from other seeds, 4 fell by 3 to 5% in energy and no other by over 1%. In 30, grains 1.7 times as thick changed the energy by 1.3% on average (at most 6.5%), and the excess volume by 0.03 Å (10% of its mean). Relaxing 13 again, with no symmetry and the program's own tolerances and test for saddles, left 12 within 0.5%, while one grain of the other transformed. On six, VASP's r²SCAN was within 3% of our DFT code's in the work of separation, and in the energy within 4%, or 0.003 J/m² for a twin of 0.02.", "geometry": {"relation": "The upper grain is the lower one turned by 180° about the boundary's normal.", "disorientation_deg": 62, "lower_grain's_directions": {"x": "[1-210]", "y": "[30-3-2]"}, "r²SCAN_lattice_constants_A": [2.704, 2.704, 4.262], "in_series": ["symmetric tilt about [1-210], at 62° (the tilt angle, which is 0° on (0001))", "twins by 180° about the boundary's normal"]}, "boundary_energy_J_m2": {"r²SCAN": 0.772, "PBEsol": 0.802, "RPBE": 0.698}, "work_of_separation_J_m2": {"r²SCAN": 5.85, "PBEsol": 6.3, "RPBE": 4.96}, "agreement": "The methods agree on the sign of the boundary's energy, and span 13% of r²SCAN's value. The methods agree on the sign of the work of separation, and span 23% of r²SCAN's value.", "r²SCAN_form": {"about": "A bond joins atoms within 3.24 Å. An atom is disturbed if its nearest shells, of twelve or more atoms, lie, as a root mean square, over a tenth of the shortest bond from their places in either grain. A hole's radius is the distance from its middle to the nearest nucleus. Counts are for one boundary.", "excess_volume_A3_per_A2": 0.11, "repeat_in_coincidence_cells": 1, "repeat's_area_A2": 22.2, "the_boundary's_plane_is": "a mirror", "disturbed_atoms_per_nm2": 18.0, "net_bonds_missing_per_nm2": 4.5, "bonds_cut_in_separation_per_nm2": 54.0, "shortest_distances_A": {"bicrystal": {"Ru–Ru": 2.51}, "bulk": {"Ru–Ru": 2.64}}, "roomiest_hole's_radius_A": {"bicrystal": 2.06, "bulk": 1.89}}, "r²SCAN_sites": {"about": "The 4 most disturbed of the boundary's unlike sites, and then the bulk's.", "columns": ["element", "height_over_the_boundary_A", "in_each_repeat", "bonds", "shortest_bond_A", "mean_bond_A", "voronoi_volume_A3", "bader_charge_e"], "rows": [["Ru", 0.0, 1, 12, 2.7, 2.73, 14.6, 0.0], ["Ru", 0.0, 1, 12, 2.63, 2.67, 13.4, -0.03], ["Ru", 1.26, 2, 11, 2.51, 2.65, 13.8, 0.0], ["Ru", 1.33, 2, 12, 2.6, 2.68, 13.7, 0.01], ["Ru", "bulk", null, 12, 2.64, 2.67, 13.5, 0.0]]}, "r²SCAN_structure": {"about": "The relaxed bicrystal, in Cartesian Å. One boundary lies at z = 13.47, and the other at about 0.", "cell": [[2.704, 0.0, 0.0], [-1.352, 8.217, 0.0], [0.0, 0.0, 26.949]], "atoms": ["Ru 2.03 3.55 0.00", "Ru -0.68 7.32 0.00", "Ru 2.03 1.07 1.26", "Ru 0.68 5.48 1.33", "Ru 0.68 3.08 2.32", "Ru -0.68 7.54 2.62", "Ru -0.68 5.09 3.57", "Ru 2.03 1.34 3.84", "Ru 0.68 7.10 4.82", "Ru 0.68 3.34 5.00", "Ru 0.68 0.89 6.03", "Ru -0.68 5.33 6.23", "Ru 2.03 2.89 7.25", "Ru 0.68 7.33 7.44", "Ru 0.68 4.88 8.47", "Ru 0.68 1.12 8.66", "Ru -0.68 6.88 9.63", "Ru 2.03 3.12 9.90", "Ru 2.03 0.68 10.86", "Ru 0.68 5.14 11.15", "Ru 0.68 2.74 12.14", "Ru -0.68 7.15 12.22", "Ru -0.68 4.67 13.47", "Ru 2.03 0.90 13.47", "Ru -0.68 7.15 14.73", "Ru 0.68 2.74 14.81", "Ru 0.68 5.14 15.80", "Ru 2.03 0.68 16.09", "Ru 2.03 3.12 17.05", "Ru -0.68 6.88 17.32", "Ru 0.68 1.12 18.29", "Ru 0.68 4.88 18.48", "Ru 0.68 7.33 19.51", "Ru 2.03 2.89 19.70", "Ru -0.68 5.33 20.72", "Ru 0.68 0.89 20.92", "Ru 0.68 3.34 21.95", "Ru 0.68 7.10 22.13", "Ru 2.03 1.34 23.11", "Ru -0.68 5.09 23.38", "Ru -0.68 7.54 24.33", "Ru 0.68 3.08 24.63", "Ru 0.68 5.48 25.62", "Ru 2.03 1.07 25.69"]}, "run_times": ["search for the boundary's low forms, on the learned potential NEP89 (in LAMMPS) and the learned potential PET-MAD, 2 runs: 558 to 593 s each on 16 vCPUs (AMD EPYC).", "r²SCAN relaxation of the bulk, in our DFT code (2 atoms): 21 s on 16 vCPUs (AMD EPYC).", "r²SCAN relaxation of one form of the boundary, with single points of it and of the perfect crystal, in our DFT code (44 atoms): 87 s on 16 vCPUs (AMD EPYC).", "search for the boundary's lowest vacancy and self-interstitial, on the search's potentials (132 atoms): 84 s on 16 vCPUs (AMD EPYC).", "r²SCAN relaxation of the boundary's supercell, in our DFT code, 2 runs (132 atoms): 32 to 105 s each on 16 vCPUs (AMD EPYC).", "search for the weakest cut, on the learned potential PET-MAD (44 atoms): 45 s on 16 vCPUs (AMD EPYC).", "r²SCAN relaxation and single point of the cleaved cell, in our DFT code, 2 runs (44 atoms): 624 to 750 s each on 16 vCPUs (AMD EPYC).", "r²SCAN single points of the bicrystal and the perfect crystal, in our DFT code (44 atoms): 357 s on 16 vCPUs (AMD EPYC).", "PBEsol relaxation of the bulk, in our DFT code (2 atoms): 17 s on 16 vCPUs (AMD EPYC).", "PBEsol single points of the bicrystal and the perfect crystal, in our DFT code (44 atoms): 146 s on 16 vCPUs (AMD EPYC).", "PBEsol single point of the cleaved cell, in our DFT code (44 atoms): 269 s on 16 vCPUs (AMD EPYC).", "RPBE relaxation of the bulk, in our DFT code (2 atoms): 17 s on 16 vCPUs (AMD EPYC).", "RPBE single points of the bicrystal and the perfect crystal, in our DFT code (44 atoms): 159 s on 16 vCPUs (AMD EPYC).", "RPBE single point of the cleaved cell, in our DFT code (44 atoms): 251 s on 16 vCPUs (AMD EPYC)."]}